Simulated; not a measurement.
{"material": "amorphous SiO₂/largely crystalline HfO₂ with an oxide layer of 50% Y and 50% Zr", "family": "dipole layers between amorphous silica and largely crystalline hafnia", "design": {"dopant": "Y", "codopant": "Zr", "share": 50}, "added_cations_1e14_per_cm2": {"Y": 3.63, "Zr": 3.63}, "method": "Learned potentials made this structure. NEP89 quenched the two films, and PET-MAD relaxed them, and then, with every mass set to 25 u, melted the middle of the stack at 5000 K, held it at 3200 K for 4.5 ps, cooled it to 1400 K in 9 ps and then to 100 K, and relaxed it. r²SCAN at 500 eV (PAW, Γ point, dipole correction) then relaxed it for up to 12 steps, towards 0.12 eV/Å. Atoms tagged 0 stayed where the potentials put them, and those tagged 2 moved as one body. The undoped stacks' and crystalline oxides' values were calculated beforehand in the DFT code, with the same PAW files. A threshold shift is the vacuum step of a blank, which is the same stack with a layer of HfO₂, less this stack's.", "check_against_measurements": "This method missed its check: for six elements, differences between mean shifts were 0.32 V off, where 0.25 was allowed and predicting no change gives 0.44. That supports a large change's direction, and not its size. The other quantities are unchecked. Measured with Y alone, in other stacks: −0.14 V for 0.1 nm of its oxide, and −0.22 V for 0.7 nm (Zheng et al., IEEE Transactions on Electron Devices, 2022). No measured shift was compared for Zr.", "limits": "There is no silicon channel, gate metal or fixed charge, and the layer was put at the interface by hand. The potentials have no explicit long-range electrostatics. PET-MAD's energies favour large dipoles more than r²SCAN's do, so it probably exaggerates differences between layers. The slab's free faces can set its gap. The melt's height is fixed by an assumed volume for each oxide, which the added thickness mostly repeats.", "note": "This is one small glass. Its step scatters from glass to glass by 0.6 to 1.2 V, depending on the layer, so only the mean of many is a prediction. A state's shares are as the DFT code divides it among the atoms, and another division would give other shares.", "zero_of_the_shifts": "The blank only adds HfO₂ to HfO₂, which should shift nothing, yet its vacuum step lies 0.26 ± 0.05 V from that of the stack with no layer, for an unknown cause. So the zero of these shifts is unsure by about that much, and those from the blank were mostly more negative than the measured ones.", "threshold_shift_of_all_cells_V": {"mean": -0.286, "standard_error": 0.068, "cells": 128, "mean_from_the_stack_with_no_layer": -0.021}, "r2SCAN": {"vacuum_step_hafnia_less_silica_eV": -1.789, "slab_gap_eV": 3.794, "highest_filled_state_shares": {"O": 0.93, "Si": 0.07, "Hf": 0.0, "Y": 0.0, "Zr": 0.0}, "lowest_empty_state_shares": {"O": 0.39, "Si": 0.0, "Hf": 0.6, "Y": 0.0, "Zr": 0.01}, "threshold_shift_V": 1.242, "largest_force_left_eV_per_angstrom": 0.801, "dopants": {"Y": {"effective_coordination_number": 5.69, "oxygen_bond_angstrom": 2.285, "share_of_its_oxygens_on_Si": 0.22, "share_of_its_oxygens_on_Hf": 0.72}, "Zr": {"effective_coordination_number": 5.81, "oxygen_bond_angstrom": 2.106, "share_of_its_oxygens_on_Si": 0.27, "share_of_its_oxygens_on_Hf": 0.77}}, "Si_O_Si_bridges": 42, "oxygens_on_one_Si": 11, "O_O_bonds": 0}, "structure_from_the_learned_potentials": {"cell_angstrom": [10.5, 10.5, 29.0], "elements": "O O Si Si O O O O O Si O O O Si Si Si O O Si O Si O O Si O Si O Si O O O O O O O Si Si O Si O Si Si Si O O O Si Si O Si O O O O Si O O Si O O O O O O Si O O O O O Si O Hf O O O O Hf Hf Hf O O O O O Hf O Hf O Hf O O O O Hf Hf O O Hf O O O Hf Hf Hf O O O O Hf O O Hf O O Hf Hf O O O O O O O O Hf O Hf O O O O Hf O O O Hf Hf O Hf O O Hf O Y Zr O O O Y Y O Zr Y O O O O Zr O O Zr O O O O", "tags": "0101110001010011111010110011101101100000001000010100000110111011010100112212122211112121211122221212111212221122211211221221111211121221222112121111111111111111111111", "positions_angstrom": [[4.548, 9.423, 6.141], [9.719, 3.67, 9.197], [1.286, 8.733, 8.75], [2.365, 2.133, 9.098], [6.373, 0.132, 20.148], [2.577, 1.243, 10.403], [8.358, 1.677, 8.311], [8.595, 7.397, 7.604], [8.01, 4.345, 7.416], [4.661, 6.466, 10.097], [7.079, 8.586, 5.651], [0.667, 2.028, 13.394], [4.397, 6.359, 8.528], [4.321, 5.8, 7.031], [6.744, 0.133, 15.016], [2.83, 10.278, 11.027], [9.107, 8.685, 10.069], [6.812, 3.866, 13.062], [8.94, 4.314, 10.461], [0.946, 1.65, 8.293], [9.35, 7.313, 9.168], [2.76, 8.645, 8.062], [6.043, 1.141, 9.581], [6.259, 3.3, 11.628], [8.089, 6.135, 5.425], [7.242, 4.876, 6.072], [6.368, 1.743, 14.785], [5.932, 0.376, 11.002], [2.315, 10.181, 12.55], [6.336, 0.711, 5.169], [5.885, 7.07, 10.75], [3.333, 5.893, 10.83], [6.229, 2.314, 7.208], [7.209, 9.938, 11.273], [2.488, 3.832, 12.292], [0.662, 1.818, 6.682], [0.393, 9.435, 6.075], [3.767, 2.085, 8.143], [6.037, 2.273, 5.611], [2.039, 2.406, 6.106], [8.977, 3.139, 7.88], [6.831, 1.205, 8.209], [9.73, 2.016, 12.521], [0.237, 0.528, 5.776], [6.647, 10.227, 7.588], [4.456, 2.57, 5.47], [3.451, 2.866, 6.725], [8.824, 9.637, 11.435], [1.895, 8.942, 5.633], [3.241, 4.247, 10.975], [9.952, 2.892, 6.597], [6.951, 3.549, 5.099], [3.434, 4.455, 7.008], [9.718, 8.455, 5.482], [8.378, 7.651, 6.017], [6.014, 1.713, 11.954], [2.432, 3.658, 9.683], [3.227, 8.516, 6.488], [9.504, 0.714, 11.528], [9.617, 3.492, 11.746], [5.291, 10.369, 15.698], [3.613, 6.975, 6.161], [3.159, 1.987, 14.687], [4.844, 3.873, 11.04], [6.135, 9.835, 6.09], [9.008, 5.945, 10.087], [0.512, 7.299, 8.926], [9.437, 8.883, 12.718], [0.296, 9.447, 7.688], [5.799, 5.492, 6.465], [7.126, 3.231, 14.527], [1.79, 9.322, 10.188], [1.29, 0.163, 22.371], [5.125, 8.917, 21.892], [8.997, 0.323, 19.907], [10.421, 0.167, 23.844], [0.882, 7.22, 20.203], [9.127, 1.912, 23.472], [1.289, 7.163, 22.37], [9.127, 8.911, 23.474], [3.841, 3.422, 19.582], [0.184, 0.164, 15.285], [8.568, 9.009, 18.255], [0.184, 7.453, 15.445], [5.17, 7.166, 23.85], [7.339, 7.272, 18.104], [7.982, 0.162, 23.9], [4.999, 5.233, 19.746], [2.402, 1.913, 22.088], [10.033, 5.333, 19.856], [1.0, 3.746, 20.246], [3.178, 5.871, 19.155], [10.422, 7.166, 23.845], [7.981, 3.663, 23.898], [3.874, 8.911, 23.475], [6.538, 7.163, 22.376], [5.844, 5.713, 17.979], [10.374, 5.419, 21.887], [2.217, 0.073, 18.63], [7.65, 1.913, 22.088], [7.189, 9.532, 14.02], [7.973, 0.211, 16.124], [4.64, 1.967, 16.184], [1.289, 3.663, 22.371], [5.039, 9.093, 19.782], [7.981, 7.162, 23.901], [5.17, 0.165, 23.849], [7.65, 5.414, 22.087], [9.025, 3.701, 19.604], [5.156, 1.994, 19.78], [7.652, 8.912, 22.088], [5.17, 3.665, 23.85], [3.874, 5.412, 23.476], [2.83, 9.109, 15.04], [1.217, 1.813, 18.428], [3.875, 1.912, 23.477], [4.254, 8.784, 16.458], [5.94, 7.217, 20.152], [10.375, 8.917, 21.888], [5.124, 5.418, 21.893], [2.887, 6.897, 16.58], [10.421, 3.664, 23.843], [2.729, 3.664, 23.898], [0.66, 3.29, 16.016], [0.979, 0.038, 20.297], [10.14, 2.034, 19.709], [6.272, 3.658, 20.276], [6.539, 0.162, 22.377], [3.815, 0.342, 19.848], [0.554, 5.554, 18.015], [6.014, 8.96, 17.988], [2.73, 0.162, 23.899], [1.914, 7.159, 18.333], [10.374, 1.918, 21.886], [2.403, 8.913, 22.084], [0.881, 9.0, 18.235], [9.126, 5.413, 23.473], [6.538, 3.663, 22.376], [5.123, 1.918, 21.892], [1.895, 3.71, 14.139], [3.454, 8.667, 18.488], [2.729, 7.163, 23.898], [10.018, 8.964, 19.756], [2.402, 5.413, 22.086], [9.86, 5.435, 15.92], [9.696, 1.928, 15.773], [8.408, 3.683, 15.463], [5.882, 3.925, 15.433], [8.778, 6.887, 19.535], [9.157, 8.905, 14.848], [2.002, 7.018, 14.5], [8.201, 6.809, 16.454], [7.686, 0.328, 18.265], [2.106, 3.8, 18.251], [0.664, 5.245, 14.15], [8.671, 1.94, 13.796], [5.916, 1.635, 17.903], [3.795, 3.657, 16.907], [4.726, 5.418, 16.065], [7.372, 3.814, 10.542], [9.138, 1.719, 17.769], [1.999, 0.352, 14.363], [4.474, 10.096, 11.046], [3.305, 5.154, 14.626], [3.292, 0.608, 17.013], [5.296, 7.324, 15.715]]}, "structure_after_r2SCAN": {"cell_angstrom": [10.5, 10.5, 29.0], "elements": "O O Si Si O O O O O Si O O O Si Si Si O O Si O Si O O Si O Si O Si O O O O O O O Si Si O Si O Si Si Si O O O Si Si O Si O O O O Si O O Si O O O O O O Si O O O O O Si O Hf O O O O Hf Hf Hf O O O O O Hf O Hf O Hf O O O O Hf Hf O O Hf O O O Hf Hf Hf O O O O Hf O O Hf O O Hf Hf O O O O O O O O Hf O Hf O O O O Hf O O O Hf Hf O Hf O O Hf O Y Zr O O O Y Y O Zr Y O O O O Zr O O Zr O O O O", "tags": "0101110001010011111010110011101101100000001000010100000110111011010100112212122211112121211122221212111212221122211211221221111211121221222112121111111111111111111111", "positions_angstrom": [[4.548, 9.423, 6.141], [9.561, 3.705, 9.262], [1.286, 8.733, 8.75], [2.332, 2.194, 9.037], [4.992, 0.583, 19.716], [2.493, 1.425, 10.41], [8.358, 1.677, 8.311], [8.595, 7.397, 7.604], [8.01, 4.345, 7.416], [4.432, 6.611, 10.087], [7.079, 8.586, 5.651], [0.156, 2.215, 13.083], [4.397, 6.359, 8.528], [4.321, 5.8, 7.031], [5.822, 0.492, 14.642], [2.64, 10.461, 11.072], [9.047, 8.7, 10.078], [6.24, 4.15, 12.806], [8.59, 4.412, 10.359], [0.946, 1.65, 8.293], [9.32, 7.35, 9.144], [2.76, 8.645, 8.062], [5.928, 1.162, 9.508], [5.856, 3.447, 11.393], [8.089, 6.135, 5.425], [7.242, 4.876, 6.072], [5.565, 2.158, 14.523], [5.74, 0.439, 10.945], [1.988, 10.481, 12.527], [6.336, 0.711, 5.169], [5.515, 7.239, 10.953], [3.0, 6.069, 10.627], [6.229, 2.314, 7.208], [6.973, 9.916, 11.098], [1.787, 4.162, 11.873], [0.662, 1.818, 6.682], [0.393, 9.435, 6.075], [3.767, 2.085, 8.143], [6.037, 2.273, 5.611], [2.039, 2.406, 6.106], [8.977, 3.139, 7.88], [6.831, 1.205, 8.209], [9.179, 2.085, 12.389], [0.237, 0.528, 5.776], [6.647, 10.227, 7.588], [4.456, 2.57, 5.47], [3.451, 2.866, 6.725], [8.563, 9.678, 11.359], [1.895, 8.942, 5.633], [2.824, 4.439, 10.728], [9.952, 2.892, 6.597], [6.951, 3.549, 5.099], [3.434, 4.455, 7.008], [9.718, 8.455, 5.482], [8.378, 7.651, 6.017], [5.819, 1.86, 11.795], [2.211, 3.775, 9.385], [3.227, 8.516, 6.488], [9.118, 0.778, 11.401], [9.046, 3.606, 11.728], [4.273, 10.758, 15.14], [3.613, 6.975, 6.161], [2.394, 2.598, 14.213], [4.382, 3.929, 10.9], [6.135, 9.835, 6.09], [8.832, 6.021, 10.033], [0.512, 7.299, 8.926], [9.096, 9.013, 12.759], [0.296, 9.447, 7.688], [5.799, 5.492, 6.465], [6.151, 3.698, 14.344], [1.72, 9.416, 10.172], [-0.121, 0.624, 21.865], [3.714, 9.379, 21.386], [7.678, 0.759, 19.519], [9.01, 0.628, 23.338], [-0.544, 7.68, 19.591], [7.716, 2.374, 22.966], [-0.122, 7.625, 21.864], [7.716, 9.373, 22.968], [2.49, 3.864, 19.144], [-0.539, 0.587, 15.25], [7.317, 9.333, 17.937], [-0.477, 7.762, 15.603], [3.759, 7.628, 23.344], [6.083, 7.675, 17.314], [6.57, 0.624, 23.394], [3.631, 5.732, 19.239], [0.991, 2.374, 21.582], [8.696, 5.745, 19.309], [-0.302, 4.116, 19.721], [1.831, 6.315, 18.488], [9.011, 7.627, 23.339], [6.57, 4.125, 23.392], [2.463, 9.373, 22.969], [5.127, 7.625, 21.87], [4.666, 6.085, 17.55], [8.963, 5.88, 21.381], [0.936, 0.546, 17.927], [6.239, 2.375, 21.582], [6.448, 9.966, 13.636], [6.92, 0.413, 15.871], [3.707, 2.5, 15.736], [-0.122, 4.125, 21.865], [3.664, 9.543, 19.286], [6.57, 7.624, 23.395], [3.759, 0.626, 23.343], [6.239, 5.876, 21.581], [7.706, 4.077, 19.205], [3.831, 2.474, 19.304], [6.241, 9.374, 21.582], [3.759, 4.126, 23.344], [2.463, 5.874, 22.97], [1.776, 9.404, 14.774], [-0.168, 2.247, 17.706], [2.464, 2.373, 22.971], [3.256, 9.159, 16.043], [4.442, 7.676, 19.698], [8.964, 9.379, 21.382], [3.713, 5.879, 21.387], [2.02, 7.276, 16.082], [9.01, 4.126, 23.337], [1.318, 4.125, 23.392], [-0.265, 3.795, 15.5], [-0.287, 0.538, 19.712], [8.843, 2.481, 19.219], [4.903, 4.138, 19.79], [5.128, 0.624, 21.871], [2.463, 0.836, 19.199], [-0.723, 5.878, 17.497], [4.794, 9.484, 17.586], [1.318, 0.624, 23.393], [0.532, 7.614, 17.478], [8.963, 2.379, 21.38], [0.992, 9.375, 21.578], [-0.389, 9.492, 17.67], [7.715, 5.874, 22.967], [5.127, 4.125, 21.87], [3.712, 2.38, 21.386], [0.991, 4.167, 13.643], [2.158, 9.134, 17.889], [1.318, 7.624, 23.392], [8.85, 9.485, 19.271], [0.991, 5.875, 21.58], [8.845, 5.797, 15.378], [8.876, 2.275, 15.649], [7.472, 4.003, 15.206], [4.842, 4.367, 15.044], [7.22, 6.903, 18.767], [8.303, 9.311, 14.792], [0.944, 7.5, 13.975], [7.285, 7.404, 15.784], [6.402, 0.693, 17.926], [0.894, 4.258, 17.751], [-0.317, 5.735, 13.643], [8.205, 1.955, 13.688], [4.727, 2.056, 17.498], [2.739, 4.119, 16.481], [3.577, 5.88, 15.694], [6.981, 3.993, 10.316], [7.814, 2.14, 17.405], [1.32, 0.822, 14.248], [4.273, 10.218, 11.089], [2.312, 5.674, 14.096], [2.123, 1.1, 16.328], [4.54, 7.727, 15.578]]}, "run_times": ["melt and quench of 2 cells with the learned potential PET-MAD, 64 runs (166 atoms): 2,063 to 6,118 s each on 4 vCPUs (AMD EPYC, Intel Xeon).", "r²SCAN relaxation, 128 runs (166 atoms): 125 to 1,102 s each on 16 vCPUs (AMD EPYC, Intel Xeon).", "HSE06 single point, 4 runs (166 atoms): 423 to 1,475 s each on 16 vCPUs (AMD EPYC, Intel Xeon)."]}